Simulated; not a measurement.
{"formula": "LiAlSi2O6", "space_group": "C2/c", "property": "point defect", "of": {"defect": "Li on Al's site"}, "method": {"name": "HSE06 supercell at one k-point, with the atoms held where r²SCAN left them after a search in PBEsol, and corrected for its size", "program": "VASP 6.6.1, with our DFT code for the band gap and the permittivities, and pydefect 0.10.1 for the correction", "known_error": "This sort of defect wasn't checked systematically, but donors' levels deeper than 0.1 eV were 0.3 eV from measured ones on average, and anion vacancies' 0.5 eV; it binds localised holes less deeply than our study in r²SCAN, by up to 2 eV in the widest gaps."}, "notes": ["Charges from 0 to −2 were calculated, in a supercell of 80 atoms whose images lie 9.5 Å apart. There, at one mean-value k-point, away from Γ, VASP relaxed eleven defect structures with PBEsol, and then, with r²SCAN, the best at each charge that the defect held. A relaxation stops, often at its first step in the second functional, once it is predicted to gain under 4 meV more in the first or 8 meV in the second, and that gain is counted. One that runs out of steps may have up to 50 meV left. The size correction (after Kumagai and Oba) uses a static permittivity of 7.0 to 13.4 by axis.", "This Li has no valence electron left to give once the defect's charge is −2, so at 0 the further holes are on the host's atoms. Only the nearest neighbours are listed, so longer bonds may be left out.", "The remaining notes are on the crystal's structure and ground state.", "The gap in r²SCAN is typically 20 to 30% too narrow, by our tests."], "caution": "Some of these results are doubtful; see the notes after them.", "values": {"host_band_gap_eV": 7.54, "stable_charges": [0, -1, -2], "further_charges_may_be_stable": true, "transition_levels": [{"charges": "0/-1", "above_valence_band_eV": 1.44, "below_conduction_band_eV": 6.1}, {"charges": "-1/-2", "above_valence_band_eV": 1.74, "below_conduction_band_eV": 5.8}]}, "structure": {"cell": {"a": 9.495, "b": 8.388, "c": 5.221, "beta": 110.42}, "sites": [["Li", "4e", 0, 0.2284, 0.25], ["Al", "4e", 0, 0.5929, 0.25], ["Si", "8f", 0.2061, 0.0937, 0.7416], ["O", "8f", 0.1095, 0.4171, 0.1416], ["O", "8f", 0.1348, 0.2673, 0.6997], ["O", "8f", 0.1441, 0.0158, 0.4367]], "relaxed_in": "r²SCAN", "starting_structure": "a measured one from the Crystallography Open Database"}, "ground_state": {"method": "r²SCAN", "program": "our DFT code", "energy_above_hull_meV_per_atom": 7, "magnetic_order": "none"}, "notes_on_the_results": {"notes": ["VASP then ran HSE06 on three of the defect's structures and on the perfect cell, with the atoms held. Those are the states that were stable in r²SCAN or might become so, and the hybrid hasn't tested any other charge. The valence-band top is the perfect cell's highest level, moved by r²SCAN's step from its k-point to the true top, and the gap of 7.5 eV is HSE06's by our DFT code.", "As the Fermi level rises through the gap, the defect's charge goes from 0 to −1, then −2. (0/−1) lies 1.44 eV above the valence-band top and 6.10 eV below the conduction-band bottom. (−1/−2) lies 1.74 eV above the valence-band top and 5.80 eV below the conduction-band bottom. No positive state was found to be stable in the gap.", "Counting from the valence-band top, the study from r²SCAN's energies, in the same gap, has (0/−1) unsettled at 0.33 eV; (−1/−2) at 2.74 eV. That study's energy at a charge of −1 isn't plain r²SCAN's, whose self-interaction tends to spread a carrier. The trapped hole's energy is taken from its orbital, as calculated in the same structure without that carrier.", "At a charge of −2, it has 6 O at 1.93 to 2.22 Å, where Al had 6 O at 1.82 to 2.00 Å. At a charge of −1, with one unpaired electron and 79% of the atoms' spin on one O, it has 6 O at 1.91 to 2.12 Å, where Al had 6 O at 1.82 to 2.00 Å. At a charge of 0, it has 6 O at 1.90 to 2.10 Å, where Al had 6 O at 1.82 to 2.00 Å, and lies 0.3 Å off the site, and 2 O atoms have moved 0.8 Å off their sites, and two O have formed a bond of 1.49 Å.", "At a charge of 0, HSE06 leaves a force of 0.8 eV/Å, net of any in the perfect cell, on an atom, so that state might gain up to some tenths of an eV by relaxing. With self-interaction taken out, the study in r²SCAN traps a hole 2.74 eV from the valence-band top, at a charge of −1. Methods can differ by half an eV or more on such a carrier, even on one structure.", "No run was made at a positive charge, since the search stops where PBEsol shows no level of the defect's own for more holes, so such a state isn't ruled out.", "HSE06 often makes so wide a gap too narrow, by a few tenths of an eV or, in the widest, by over 2 eV, so levels may lie further from one edge or both than is given, and one just inside the true gap may be missed."]}, "run_times": {"this_property": ["Our DFT code, r²SCAN single point (20 atoms, 48 k-points): 7 s on 4 vCPUs (AMD EPYC).", "Our DFT code, HSE06 single point with band energies (20 atoms, 30 k-points, bands at 1 k-point): 32 s on 16 vCPUs (AMD EPYC).", "Our DFT code, r²SCAN single point with band energies (20 atoms, 96 k-points, bands at 4 k-points): 13 s on 4 vCPUs (AMD EPYC).", "Our DFT code, r²SCAN DFPT Γ-point phonons, permittivity and Born charges with their ground state (20 atoms, 48 k-points, further k-points of its own for the field's response): 26 s on 16 vCPUs (AMD EPYC).", "pydefect, finite-size charge corrections, 19 runs: 2 to 4 s each on 4 vCPUs (AMD EPYC), summing to 49 s.", "Its runs, timed or not, include those on the perfect crystal, and the semilocal search for the defect's structures."]}}